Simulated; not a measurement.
{"formula": "Ra2InSbO6", "space_group": "Fm-3m", "property": "refractive index and optical absorption", "method": {"name": "r²SCAN by independent particles, moved to HSE06's gap, without excitons, local fields, phonons or spin–orbit coupling", "program": "dft", "known_error": "In our tests on 54 crystals with direct gaps over 1.2 eV, it missed the refractive index measured below the gap by 3% on average, while Abbe numbers were about a quarter too high, and absorption near the edge was often only half the measured."}, "notes": ["If p, d or f levels of Sb form a band edge, spin–orbit coupling mixes them, which can brighten a weak or forbidden transition, though not one that parity forbids.", "The onsets share the error of HSE06's gap. In our tests on 31 oxides and halides of Zn, Cd, Ga, In, Ge, Sn or Sb, HSE06's gap was nearly always narrower than the measured one, by 0.55 eV on average.", "The remaining notes are on the crystal's structure and ground state.", "Nearly all the compounds of Ra from which the hull is built are copies of like elements' compounds, so a missing competing phase is likelier than usual.", "The gap of an oxide of Zn, Cd, In or tetravalent Sn in r²SCAN is often half the real one."], "caution": "Some of these results are doubtful; see the notes after them.", "values": {"refractive_index_at_long_wavelengths": 2.04, "electronic_permittivity": 4.16, "refractive_index_at_589_nm": 2.12, "abbe_number": null, "onset_of_direct_absorption_at_1_per_μm_eV": 2.51, "onset_above_band_gap_eV": 0.33, "onset_of_direct_absorption_at_10_per_μm_eV": 5.37, "direct_absorption_at_589_nm_per_μm": 0, "efficiency_of_an_ideal_solar_cell_0.5_μm_thick_by_direct_absorption_percent": 10.6}, "structure": {"cell": {"a": 8.392}, "sites": [["Ra", "8c", 0.25, 0.25, 0.25], ["In", "4a", 0, 0, 0], ["Sb", "4b", 0.5, 0.5, 0.5], ["O", "24e", 0.2607, 0, 0]], "relaxed_in": "r²SCAN", "starting_structure": "a guess, made by putting other elements into another crystal's structure, with its cell estimated from like compounds, by learned potentials and a fit to DFT's volumes"}, "ground_state": {"method": "r²SCAN", "program": "dft", "energy_above_hull_meV_per_atom": 0, "magnetic_order": "none"}, "notes_on_the_results": {"notes": ["Every transition is moved up by 0.95 eV, which makes the least direct gap 2.18 eV, as in HSE06. That is also its band gap.", "The transition across r²SCAN's least direct gap, at Γ, is forbidden or nearly so: its Kane energy 2|p|²/m is under 0.01 eV. The first transition at that point whose mean Kane energy is 1 eV or more lies 0.32 eV higher.", "Direct absorption that is under 1 per μm, but can still matter in a thick piece, begins at the least direct gap of 2.18 eV.", "Up to 9 eV, the mean ε₂, smoothed by 0.1 eV, has a peak of 4.3 at 8.4 eV.", "The index rises by 0.1602 from 656 to 486 nm, for an Abbe number of 7.0, which doesn't count, since the crystal absorbs at or near those wavelengths.", "Sunlight (AM1.5G) offers 11.0 mA/cm² above the band gap of 2.18 eV, of which a film 500 nm thick on a mirror, with no reflection at its front, absorbs 6.2. With only the radiative loss of a perfect absorber with that gap, a film's efficiency would be 10.6%."]}, "run_times": {"this_property": ["HSE06 single point with band energies (10 atoms, 5×5×5 k-mesh, bands at 3 k-points): 27 s on 16 vCPUs (Intel Xeon).", "r²SCAN single point with independent-particle optics, 2 runs (10 atoms, 5×5×5 k-mesh): 7 s (1 k-point for the optics, 24 empty bands) and 95 s (42 empty bands, k·p interpolation between the k-points) on 4 vCPUs (Intel Xeon).", "Together these used 14 vCPU-minutes."]}}